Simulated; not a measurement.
{"material": "amorphous SiO₂/largely crystalline HfO₂ with an oxide layer of 50% Nb and 50% Ti", "family": "dipole layers between amorphous silica and largely crystalline hafnia", "design": {"dopant": "Nb", "codopant": "Ti", "share": 50}, "added_cations_1e14_per_cm2": {"Nb": 3.63, "Ti": 3.63}, "method": "Learned potentials made this structure. NEP89 quenched the two films, and PET-MAD relaxed them, and then, with every mass set to 25 u, melted the middle of the stack at 5000 K, held it at 3200 K for 4.5 ps, cooled it to 1400 K in 9 ps and then to 100 K, and relaxed it. r²SCAN at 500 eV (PAW, Γ point, dipole correction) then relaxed it for up to 12 steps, towards 0.12 eV/Å. Atoms tagged 0 stayed where the potentials put them, and those tagged 2 moved as one body. The undoped stacks' and crystalline oxides' values were calculated beforehand in the DFT code, with the same PAW files. A threshold shift is the vacuum step of a blank, which is the same stack with a layer of HfO₂, less this stack's.", "check_against_measurements": "This method missed its check: for six elements, differences between mean shifts were 0.32 V off, where 0.25 was allowed and predicting no change gives 0.44. That supports a large change's direction, and not its size. The other quantities are unchecked. No measured shift was compared for Nb. Measured with Ti alone, in other stacks: about +0.25 V for 1 nm of its oxide (Maeng et al., Applied Physics Letters 96, 082905, 2010).", "limits": "There is no silicon channel, gate metal or fixed charge, and the layer was put at the interface by hand. The potentials have no explicit long-range electrostatics. PET-MAD's energies favour large dipoles more than r²SCAN's do, so it probably exaggerates differences between layers. The slab's free faces can set its gap. The melt's height is fixed by an assumed volume for each oxide, which the added thickness mostly repeats.", "note": "This is one small glass. Its step scatters from glass to glass by 0.6 to 1.2 V, depending on the layer, so only the mean of many is a prediction. A state's shares are as the DFT code divides it among the atoms, and another division would give other shares.", "zero_of_the_shifts": "The blank only adds HfO₂ to HfO₂, which should shift nothing, yet its vacuum step lies 0.26 ± 0.05 V from that of the stack with no layer, for an unknown cause. So the zero of these shifts is unsure by about that much, and those from the blank were mostly more negative than the measured ones. This layer's mean shift is negative from the blank and positive from the stack with no layer, so the calculation doesn't show which way it moves a threshold.", "threshold_shift_of_all_cells_V": {"mean": -0.101, "standard_error": 0.06, "cells": 127, "mean_from_the_stack_with_no_layer": 0.162}, "r2SCAN": {"vacuum_step_hafnia_less_silica_eV": -1.652, "slab_gap_eV": 3.128, "highest_filled_state_shares": {"O": 0.93, "Si": 0.0, "Hf": 0.07, "Nb": 0.0, "Ti": 0.0}, "lowest_empty_state_shares": {"O": 0.23, "Si": 0.01, "Hf": 0.02, "Nb": 0.31, "Ti": 0.43}, "threshold_shift_V": -0.244, "largest_force_left_eV_per_angstrom": 0.403, "dopants": {"Nb": {"effective_coordination_number": 4.92, "oxygen_bond_angstrom": 1.926, "share_of_its_oxygens_on_Si": 0.5, "share_of_its_oxygens_on_Hf": 0.4}, "Ti": {"effective_coordination_number": 4.16, "oxygen_bond_angstrom": 1.856, "share_of_its_oxygens_on_Si": 0.71, "share_of_its_oxygens_on_Hf": 0.24}}, "Si_O_Si_bridges": 35, "oxygens_on_one_Si": 26, "O_O_bonds": 0}, "structure_from_the_learned_potentials": {"cell_angstrom": [10.5, 10.5, 29.0], "elements": "O O O O Si Si O Si Si Si Si O O Si O O O O Si O O O Si O O O Si Si O Si Si Si Si O O O O Si O O O Si O Si O O O O Si O O O O O O Si Si O Si O O O O O Si O O O O Si O O Hf O O O O O O O O O O O O O O Hf O Hf O Hf O O Hf O O O O O Hf Hf O Hf O O O O O Hf O Hf Hf Hf O Hf O Hf O Hf O O O O O O Hf Hf Hf O Hf O O O Hf Hf Hf O O O O Hf Hf O Nb O O O O Nb O Ti O O O Nb O O O O O O O Nb O O Ti Ti O Ti", "tags": "11100110101111110100100100100100010101110111101110000011010011101010010111211112112221122211221212112121222222211222121212121112221211212112111211111111111111111111111111", "positions_angstrom": [[8.004, 8.954, 10.796], [9.746, 0.159, 11.733], [5.147, 2.405, 14.337], [1.158, 9.436, 7.092], [10.282, 9.322, 7.899], [5.903, 6.362, 12.267], [2.61, 9.093, 12.306], [3.871, 9.848, 6.407], [1.186, 3.846, 15.993], [7.702, 5.45, 6.358], [4.125, 0.09, 9.268], [3.79, 6.848, 10.412], [1.534, 2.91, 10.193], [6.843, 9.332, 14.921], [5.705, 7.988, 12.194], [10.353, 7.381, 14.44], [6.388, 6.367, 6.159], [1.724, 10.136, 16.952], [8.786, 3.986, 8.751], [4.925, 8.612, 6.237], [10.25, 4.543, 9.219], [4.45, 1.598, 8.728], [5.206, 7.167, 6.92], [9.212, 1.056, 14.426], [5.641, 7.363, 8.485], [8.546, 9.056, 5.319], [3.062, 6.103, 11.698], [4.771, 2.083, 7.215], [7.656, 3.997, 5.624], [1.306, 4.453, 9.697], [1.164, 9.407, 5.481], [3.706, 4.853, 7.815], [9.131, 0.048, 5.722], [4.836, 4.902, 8.965], [3.899, 6.18, 6.879], [5.584, 3.21, 11.439], [9.299, 10.493, 7.351], [7.167, 2.954, 11.365], [6.146, 0.151, 15.629], [4.43, 5.611, 12.502], [9.624, 7.906, 7.438], [9.581, 9.276, 10.898], [7.944, 3.563, 10.083], [5.007, 1.278, 15.529], [5.371, 9.981, 10.125], [0.422, 7.996, 5.073], [2.837, 0.174, 10.219], [6.337, 6.044, 10.721], [5.173, 6.34, 9.654], [3.931, 3.467, 6.983], [6.352, 2.299, 7.083], [4.395, 0.877, 6.172], [0.125, 0.099, 5.015], [2.744, 9.601, 5.222], [7.046, 9.822, 13.375], [2.461, 9.944, 15.533], [9.46, 7.758, 5.802], [10.406, 8.206, 11.805], [7.792, 2.586, 6.429], [8.871, 6.288, 5.582], [2.784, 3.279, 12.487], [7.503, 1.34, 11.459], [7.048, 5.812, 13.234], [8.246, 1.367, 5.44], [2.855, 0.069, 11.812], [8.867, 2.793, 7.64], [3.508, 0.678, 15.339], [2.251, 5.004, 8.514], [7.91, 5.144, 7.964], [1.488, 2.573, 11.789], [3.472, 9.816, 7.995], [10.361, 9.386, 9.496], [9.362, 0.964, 19.74], [8.308, 6.115, 20.344], [1.432, 9.555, 23.982], [1.283, 9.729, 14.441], [0.459, 7.59, 17.015], [0.812, 0.461, 19.308], [3.583, 6.078, 16.708], [6.674, 6.056, 23.985], [0.955, 8.271, 19.378], [3.016, 2.752, 20.406], [1.746, 7.804, 22.165], [9.49, 9.56, 23.932], [9.486, 6.064, 23.94], [5.775, 4.946, 15.304], [8.539, 7.374, 18.08], [5.527, 0.807, 23.554], [4.277, 4.314, 21.972], [8.119, 6.06, 22.463], [3.182, 9.449, 20.366], [1.782, 6.44, 18.205], [4.277, 0.807, 21.967], [7.002, 4.309, 22.169], [9.45, 2.19, 16.041], [7.001, 0.808, 22.169], [3.058, 6.096, 19.99], [4.233, 6.067, 23.93], [0.261, 5.875, 19.487], [3.146, 3.867, 18.164], [5.531, 4.308, 23.557], [5.057, 0.659, 19.91], [7.001, 7.809, 22.172], [4.38, 4.319, 19.807], [1.75, 0.807, 22.165], [9.529, 0.808, 21.979], [9.488, 2.558, 23.934], [6.676, 9.559, 23.985], [1.747, 4.311, 22.159], [2.865, 9.556, 22.449], [4.234, 9.559, 23.922], [4.596, 7.783, 19.833], [1.988, 2.272, 18.751], [0.284, 0.806, 23.56], [9.528, 4.311, 21.98], [5.526, 7.808, 23.558], [8.792, 9.567, 20.19], [0.285, 4.307, 23.561], [5.7, 7.466, 17.976], [0.282, 7.805, 23.563], [8.306, 8.983, 15.619], [1.431, 6.053, 23.983], [5.74, 9.316, 20.178], [1.431, 2.56, 23.976], [8.206, 4.319, 18.412], [0.941, 2.451, 16.907], [6.889, 2.623, 18.116], [2.867, 6.058, 22.452], [8.117, 9.558, 22.461], [4.234, 2.559, 23.921], [9.551, 4.317, 19.893], [6.675, 2.558, 23.981], [6.621, 0.774, 18.719], [5.155, 2.265, 16.825], [8.119, 2.558, 22.46], [9.569, 7.717, 19.803], [2.866, 2.56, 22.447], [5.612, 2.719, 19.832], [8.297, 2.56, 20.364], [9.529, 7.805, 21.979], [0.291, 2.818, 19.67], [4.283, 4.182, 16.388], [7.022, 6.02, 18.618], [4.276, 7.807, 21.969], [1.105, 8.198, 13.248], [1.002, 5.077, 17.001], [5.678, 4.527, 18.021], [7.716, 3.127, 15.945], [5.896, 8.053, 15.26], [9.098, 1.623, 12.689], [8.875, 1.573, 17.862], [6.465, 9.517, 11.603], [3.434, 0.759, 18.626], [2.649, 3.769, 15.338], [3.319, 8.591, 15.529], [2.106, 9.664, 18.77], [8.353, 5.885, 15.775], [5.673, 6.022, 20.135], [7.877, 3.281, 12.848], [1.648, 1.039, 12.258], [1.804, 5.303, 10.999], [3.276, 8.136, 18.134], [10.369, 3.686, 15.062], [9.367, 7.451, 16.092], [4.252, 0.766, 12.35], [10.464, 2.874, 12.278], [7.391, 4.707, 14.71], [4.43, 2.549, 12.677], [2.214, 6.726, 12.956], [4.539, 7.619, 16.479]]}, "structure_after_r2SCAN": {"cell_angstrom": [10.5, 10.5, 29.0], "elements": "O O O O Si Si O Si Si Si Si O O Si O O O O Si O O O Si O O O Si Si O Si Si Si Si O O O O Si O O O Si O Si O O O O Si O O O O O O Si Si O Si O O O O O Si O O O O Si O O Hf O O O O O O O O O O O O O O Hf O Hf O Hf O O Hf O O O O O Hf Hf O Hf O O O O O Hf O Hf Hf Hf O Hf O Hf O Hf O O O O O O Hf Hf Hf O Hf O O O Hf Hf Hf O O O O Hf Hf O Nb O O O O Nb O Ti O O O Nb O O O O O O O Nb O O Ti Ti O Ti", "tags": "11100110101111110100100100100100010101110111101110000011010011101010010111211112112221122211221212112121222222211222121212121112221211212112111211111111111111111111111111", "positions_angstrom": [[8.041, 9.018, 10.852], [9.628, 0.377, 11.702], [5.051, 3.033, 14.299], [1.158, 9.436, 7.092], [10.282, 9.322, 7.899], [5.832, 6.562, 12.315], [2.755, 9.313, 12.513], [3.871, 9.848, 6.407], [0.855, 4.592, 16.082], [7.702, 5.45, 6.358], [4.121, 0.095, 9.275], [3.758, 6.996, 10.418], [1.44, 3.036, 10.285], [6.815, 9.96, 14.975], [5.791, 8.192, 12.333], [10.388, 7.835, 14.665], [6.388, 6.367, 6.159], [1.646, 10.818, 16.918], [8.786, 3.986, 8.751], [4.925, 8.612, 6.237], [10.214, 4.605, 9.232], [4.45, 1.598, 8.728], [5.206, 7.167, 6.92], [9.056, 1.558, 14.628], [5.641, 7.363, 8.485], [8.546, 9.056, 5.319], [2.976, 6.299, 11.703], [4.771, 2.083, 7.215], [7.656, 3.997, 5.624], [1.275, 4.555, 9.718], [1.164, 9.407, 5.481], [3.706, 4.853, 7.815], [9.131, 0.048, 5.722], [4.794, 4.96, 9.009], [3.899, 6.18, 6.879], [5.436, 3.317, 11.249], [9.299, 10.493, 7.351], [6.971, 2.85, 11.157], [6.17, 0.869, 15.574], [4.345, 5.783, 12.52], [9.624, 7.906, 7.438], [9.597, 9.457, 10.928], [7.878, 3.487, 9.989], [4.933, 1.921, 15.521], [5.367, 9.993, 10.141], [0.422, 7.996, 5.073], [2.868, 0.179, 10.269], [6.272, 6.189, 10.789], [5.126, 6.409, 9.682], [3.931, 3.467, 6.983], [6.352, 2.299, 7.083], [4.395, 0.877, 6.172], [0.125, 0.099, 5.015], [2.744, 9.601, 5.222], [7.141, 10.27, 13.401], [2.405, 10.495, 15.535], [9.46, 7.758, 5.802], [10.491, 8.517, 11.926], [7.792, 2.586, 6.429], [8.871, 6.288, 5.582], [2.574, 3.445, 12.593], [7.233, 1.24, 11.299], [6.884, 5.895, 13.347], [8.246, 1.367, 5.44], [2.888, 0.26, 11.867], [8.867, 2.793, 7.64], [3.487, 1.197, 15.3], [2.251, 5.004, 8.514], [7.91, 5.144, 7.964], [1.323, 2.671, 11.87], [3.472, 9.816, 7.995], [10.351, 9.436, 9.505], [9.144, 1.654, 19.822], [8.09, 6.796, 20.436], [1.162, 10.249, 24.071], [1.261, 10.168, 14.437], [0.344, 8.449, 17.258], [0.52, 1.108, 19.202], [3.268, 6.71, 16.941], [6.404, 6.751, 24.074], [0.796, 8.949, 19.603], [2.737, 3.438, 20.496], [1.476, 8.499, 22.254], [9.219, 10.254, 24.021], [9.216, 6.758, 24.028], [5.401, 6.012, 15.655], [8.378, 8.028, 18.193], [5.257, 1.502, 23.642], [4.006, 5.009, 22.061], [7.848, 6.755, 22.552], [2.95, 10.207, 20.416], [1.595, 7.108, 18.307], [4.006, 1.502, 22.056], [6.732, 5.004, 22.258], [9.139, 2.879, 16.106], [6.731, 1.503, 22.258], [2.838, 6.773, 20.117], [3.962, 6.761, 24.019], [0.048, 6.502, 19.551], [2.841, 4.558, 18.28], [5.26, 5.003, 23.646], [4.708, 1.303, 20.0], [6.73, 8.503, 22.26], [4.13, 5.002, 19.921], [1.48, 1.502, 22.254], [9.259, 1.503, 22.068], [9.218, 3.253, 24.023], [6.405, 10.253, 24.074], [1.477, 5.005, 22.248], [2.594, 10.251, 22.538], [3.963, 10.254, 24.011], [4.376, 8.471, 19.937], [1.682, 2.943, 18.87], [0.014, 1.501, 23.649], [9.258, 5.005, 22.069], [5.256, 8.502, 23.646], [8.582, 10.251, 20.265], [0.014, 5.002, 23.649], [5.497, 8.126, 18.064], [0.012, 8.5, 23.652], [8.272, 9.583, 15.714], [1.161, 6.748, 24.072], [5.497, 9.999, 20.313], [1.161, 3.255, 24.065], [7.979, 5.002, 18.5], [0.57, 3.269, 17.091], [6.593, 3.264, 18.311], [2.597, 6.753, 22.54], [7.846, 10.253, 22.55], [3.964, 3.254, 24.01], [9.308, 4.996, 19.991], [6.405, 3.253, 24.07], [6.181, 1.406, 18.694], [4.937, 2.936, 16.814], [7.849, 3.253, 22.548], [9.388, 8.414, 19.906], [2.596, 3.254, 22.536], [5.316, 3.348, 19.983], [7.991, 3.23, 20.418], [9.259, 8.5, 22.068], [0.01, 3.42, 19.886], [3.975, 4.837, 16.544], [6.828, 6.69, 18.722], [4.006, 8.501, 22.058], [1.162, 8.507, 13.37], [0.657, 5.921, 16.965], [5.419, 5.15, 18.188], [7.399, 3.853, 16.019], [5.83, 8.738, 15.354], [8.85, 1.721, 12.782], [8.553, 2.266, 17.96], [6.539, 9.733, 11.585], [3.12, 1.466, 18.68], [2.35, 4.436, 15.492], [3.226, 9.109, 15.619], [1.876, 10.302, 18.755], [8.134, 6.626, 15.986], [5.451, 6.711, 20.232], [7.699, 3.218, 12.606], [1.577, 1.125, 12.194], [1.747, 5.486, 10.976], [3.093, 8.809, 18.226], [10.077, 4.344, 15.12], [9.327, 8.104, 16.241], [4.186, 1.116, 12.41], [10.309, 2.902, 12.416], [7.027, 5.488, 15.121], [4.311, 2.918, 12.638], [2.134, 6.948, 12.953], [4.453, 8.12, 16.518]]}, "run_times": ["melt and quench of 2 cells with the learned potential PET-MAD, 64 runs (170 atoms): 3,146 to 6,176 s each on 4 vCPUs (AMD EPYC, Intel Xeon).", "r²SCAN relaxation, 128 runs (170 atoms): 121 to 944 s each on 16 vCPUs (AMD EPYC, Intel Xeon).", "HSE06 single point, 4 runs (170 atoms): 525 to 1,645 s each on 16 vCPUs (AMD EPYC, Intel Xeon)."]}